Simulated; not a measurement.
{"formula": "Y6Zn2S3", "space_group": "C2/m", "property": "electric field gradients and quadrupole couplings", "method": {"name": "r²SCAN", "program": "dft", "known_error": "In our tests on 74 crystals, 83 quadrupole couplings of various elements lay typically 10% from the measured ones, and within 25% four times in five, though small ones can be far off."}, "notes": ["The gradients are for atoms at rest. Vzz is the tensor's principal value of largest size. A coupling is the size of eQVzz/h, for the isotope's tabulated quadrupole moment Q (Stone, IAEA, INDC(NDS)-0833, 2021). A site's number counts its element's sites in the structure's order."], "values": {"sites": {"Y1": {"Vzz_1e21_V_per_m2": 4.32, "asymmetry": 0.01}, "Y2": {"Vzz_1e21_V_per_m2": 4.36, "asymmetry": 0.05}, "Zn": {"Vzz_1e21_V_per_m2": -5.72, "asymmetry": 0.02, "Vzz_axis": "at 50° to its shortest bond (to Y)", "isotope": "67Zn", "quadrupole_coupling_size_MHz": 16.9, "highest_NQR_line_MHz": 5.06}, "S1": {"Vzz_1e21_V_per_m2": 1.31, "asymmetry": 0.54, "isotope": "33S", "quadrupole_coupling_size_MHz": 2.2, "highest_NQR_line_MHz": 1.15}, "S2": {"Vzz_1e21_V_per_m2": -0.87, "asymmetry": 0.48, "isotope": "33S", "quadrupole_coupling_size_MHz": 1.45, "highest_NQR_line_MHz": 0.754}}}, "structure": {"cell": {"a": 6.729, "b": 11.624, "c": 7.197, "beta": 108.34}, "sites": [["Y", "4i", 0.2591, 0, 0.2682], ["Y", "8j", 0.2497, 0.3355, 0.2605], ["Zn", "4g", 0, 0.1634, 0], ["S", "2c", 0, 0, 0.5], ["S", "4h", 0, 0.3306, 0.5]], "relaxed_in": "r²SCAN", "starting_structure": "a calculated one from the Alexandria database"}, "ground_state": {"method": "r²SCAN", "program": "dft", "energy_above_hull_meV_per_atom": 91, "magnetic_order": "none"}, "notes_on_the_results": {"notes": ["At Y1, Y2, S1 and S2, a coarser mesh of k-points may change the gradient by up to a quarter, or by 0.04 × 10²¹ V/m² where it is small."]}, "run_times": {"this_property": ["r²SCAN single point with electric field gradients, 2 runs (11 atoms): 8 s (360 k-points) and 38 s (800 k-points) on 16 vCPUs."]}}